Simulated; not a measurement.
{"formula": "SrCaLa2", "space_group": "P4mm", "property": "magnetic ground state among collinear orders", "method": {"name": "r²SCAN", "program": "dft", "known_error": "On metals with no moment on V to Ni or in an f shell in our tests, it told rightly whether a magnet has a net moment or is an antiferromagnet in 4 of 7, gave moments to 7 of 18 that have no magnetic order, and made weak magnets' moments several times too large. Its competing phases and elements may have used any of our builds. Put on one zero, their energies agreed within 0.13 meV per atom in nine of ten, but about one magnetic run in fifty ended in another state."}, "notes": ["The moments are spins alone, and a site's is that within a sphere whose radius is about 0.4 of its atom's shortest bond.", "A label such as La2 counts that element's sites, in the structure's order.", "r²SCAN can give a metal moments that are too large, or that the real one lacks, and can choose the wrong order."], "caution": "Some of these results are doubtful; see the notes after them.", "values": {"magnetic_order": "antiferromagnetic", "kind_of_order_is_decided_in_this_method": true, "net_moment_μB_per_formula_unit": 0.0, "site_moments_μB": {"Ca": [0.05, -0.05], "La2": [0.06, -0.06]}}, "structure": {"cell": {"a": 3.887, "c": 11.481}, "sites": [["Sr", "1a", 0, 0, 0], ["Ca", "1b", 0.5, 0.5, 0.2742], ["La", "1a", 0, 0, 0.5153], ["La", "1b", 0.5, 0.5, 0.7271]], "relaxed_in": "r²SCAN", "starting_structure": "a calculated one from the Alexandria database"}, "ground_state": {"method": "r²SCAN", "program": "dft", "energy_above_hull_meV_per_atom": 50}, "notes_on_the_results": {"notes": ["By their coarse meshes of k-points, the list's energies can be several meV off.", "Spins are opposed in half of the La2–La2 pairs at 3.89 Å and in all at 5.50 Å. The spins form alternating (100) layers, 3.9 Å apart.", "This is the lowest state found from seven collinear starts. The list's distances and energies, per magnetic atom, are from rougher runs with fewer k-points, on the structure relaxed from parallel spins. With the full k-points, this state lies 15.2 meV per magnetic atom below parallel spins. Relaxing the crystal in its magnetic order failed or led to another order, so its structure is not its own minimum. The list leaves out the state without moments, which lies at +13.5. The atoms that count as magnetic here are half of the La."]}}